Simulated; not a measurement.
{"material": "amorphous SiO₂/largely crystalline HfO₂ with an oxide layer of 50% Ag and 50% V", "family": "dipole layers between amorphous silica and largely crystalline hafnia", "design": {"dopant": "Ag", "codopant": "V", "share": 50}, "added_cations_1e14_per_cm2": {"Ag": 3.63, "V": 3.63}, "method": "Learned potentials made this structure. NEP89 quenched the two films, and PET-MAD relaxed them, and then, with every mass set to 25 u, melted the middle of the stack at 5000 K, held it at 3200 K for 4.5 ps, cooled it to 1400 K in 9 ps and then to 100 K, and relaxed it. r²SCAN at 500 eV (PAW, Γ point, dipole correction) then relaxed it for up to 12 steps, towards 0.12 eV/Å. Atoms tagged 0 stayed where the potentials put them, and those tagged 2 moved as one body. The undoped stacks' and crystalline oxides' values were calculated beforehand in the DFT code, with the same PAW files. A threshold shift is the vacuum step of a blank, which is the same stack with a layer of HfO₂, less this stack's.", "check_against_measurements": "This method missed its check: for six elements, differences between mean shifts were 0.32 V off, where 0.25 was allowed and predicting no change gives 0.44. That supports a large change's direction, and not its size. The other quantities are unchecked. No measured shift was compared for Ag. No measured shift was compared for V.", "limits": "There is no silicon channel, gate metal or fixed charge, and the layer was put at the interface by hand. The potentials have no explicit long-range electrostatics. PET-MAD's energies favour large dipoles more than r²SCAN's do, so it probably exaggerates differences between layers. The slab's free faces can set its gap. The melt's height is fixed by an assumed volume for each oxide, which the added thickness mostly repeats.", "note": "This is one small glass. Its step scatters from glass to glass by 0.6 to 1.2 V, depending on the layer, so only the mean of many is a prediction. A state's shares are as the DFT code divides it among the atoms, and another division would give other shares.", "zero_of_the_shifts": "The blank only adds HfO₂ to HfO₂, which should shift nothing, yet its vacuum step lies 0.26 ± 0.05 V from that of the stack with no layer, for an unknown cause. So the zero of these shifts is unsure by about that much, and those from the blank were mostly more negative than the measured ones.", "threshold_shift_of_all_cells_V": {"mean": -0.588, "standard_error": 0.077, "cells": 123, "mean_from_the_stack_with_no_layer": -0.32}, "r2SCAN": {"vacuum_step_hafnia_less_silica_eV": -0.684, "slab_gap_eV": 1.604, "highest_filled_state_shares": {"Si": 0.0, "O": 0.43, "Hf": 0.03, "V": 0.02, "Ag": 0.52}, "lowest_empty_state_shares": {"Si": 0.0, "O": 0.26, "Hf": 0.01, "V": 0.72, "Ag": 0.0}, "threshold_shift_V": -1.29, "largest_force_left_eV_per_angstrom": 0.4, "dopants": {"Ag": {"effective_coordination_number": 3.36, "oxygen_bond_angstrom": 2.337, "share_of_its_oxygens_on_Si": 0.5, "share_of_its_oxygens_on_Hf": 0.36}, "V": {"effective_coordination_number": 3.9, "oxygen_bond_angstrom": 1.719, "share_of_its_oxygens_on_Si": 0.33, "share_of_its_oxygens_on_Hf": 0.33}}, "Si_O_Si_bridges": 45, "oxygens_on_one_Si": 7, "O_O_bonds": 0}, "structure_from_the_learned_potentials": {"cell_angstrom": [10.5, 10.5, 29.0], "elements": "Si Si O O O Si O Si Si O O Si O O Si O O O O O O Si O O Si Si Si Si O O O Si O O O O Si O Si O O O O O Si O O O Si O O Si O Si O O Si O O O Si O Si O O O O O Si O Si O O O O Hf O Hf O Hf O O Hf O Hf Hf O O Hf O O O Hf O Hf O Hf O O O Hf O Hf O Hf Hf O Hf O O O O O O O O O O O O Hf O O O O Hf Hf O O Hf O O O Hf Hf Hf O Hf O O Hf O O O V O O O O V O O O V O O Ag O Ag V O O Ag Ag", "tags": "01101100010001111011011010111101100111011111110010010011101000001100010021211111222212222112121221111122111221211121212122121212122221222111221111111111111111111111", "positions_angstrom": [[5.265, 9.789, 6.097], [7.456, 5.83, 9.16], [2.348, 5.927, 12.897], [4.364, 3.748, 6.502], [8.564, 5.299, 10.252], [1.101, 0.449, 13.28], [2.082, 4.79, 7.153], [4.171, 7.804, 8.111], [0.012, 1.104, 6.824], [9.67, 5.366, 16.186], [4.382, 6.175, 7.83], [0.307, 8.926, 5.833], [2.952, 1.602, 7.307], [7.216, 7.32, 18.11], [8.304, 9.196, 10.889], [7.674, 1.627, 12.469], [5.609, 8.706, 13.653], [5.263, 8.869, 7.475], [9.455, 2.811, 10.658], [9.077, 8.796, 12.234], [6.665, 4.502, 8.623], [4.545, 6.356, 10.382], [1.766, 2.916, 9.044], [0.81, 10.486, 5.936], [10.452, 8.137, 12.767], [8.231, 9.89, 6.07], [1.656, 6.088, 11.461], [5.381, 8.494, 12.036], [0.768, 9.367, 13.455], [2.316, 0.681, 12.264], [0.596, 0.721, 8.322], [6.201, 2.198, 12.041], [10.272, 1.189, 12.645], [3.448, 6.298, 5.462], [4.139, 8.991, 5.171], [6.722, 9.037, 11.219], [3.577, 0.398, 11.307], [6.58, 2.92, 10.643], [2.056, 1.378, 8.64], [2.826, 6.096, 10.404], [8.988, 8.345, 9.677], [10.06, 7.039, 13.885], [6.252, 6.627, 9.812], [3.868, 4.883, 14.775], [9.887, 4.371, 10.212], [4.894, 1.319, 11.643], [1.498, 8.148, 5.042], [10.365, 4.466, 8.629], [9.074, 1.514, 11.617], [6.758, 9.815, 5.411], [2.825, 8.132, 7.252], [5.665, 3.632, 9.505], [8.307, 6.558, 7.922], [2.994, 7.885, 5.645], [4.19, 7.881, 9.663], [2.953, 0.634, 9.788], [2.313, 5.513, 14.428], [8.932, 0.849, 6.461], [0.786, 7.479, 11.557], [9.318, 9.075, 5.144], [3.603, 5.219, 6.722], [0.397, 2.699, 6.714], [4.455, 2.186, 7.109], [5.073, 0.924, 6.272], [4.658, 4.631, 10.217], [0.554, 4.901, 11.17], [5.297, 2.321, 8.508], [10.45, 8.149, 7.251], [1.056, 3.74, 7.822], [4.953, 6.944, 11.884], [9.045, 8.014, 8.081], [8.076, 9.159, 7.503], [2.067, 5.742, 23.898], [6.097, 10.22, 15.894], [9.063, 5.742, 23.895], [9.019, 8.508, 18.399], [10.484, 9.914, 18.16], [4.176, 6.153, 19.992], [1.414, 1.0, 14.784], [7.448, 0.588, 19.814], [9.056, 2.932, 23.954], [2.062, 0.491, 23.904], [0.314, 1.783, 23.532], [0.318, 0.53, 21.949], [0.397, 3.765, 16.279], [9.07, 9.621, 22.435], [9.068, 0.493, 23.906], [0.313, 3.256, 22.146], [3.815, 7.032, 23.531], [7.532, 6.56, 15.064], [3.408, 0.258, 17.604], [5.564, 8.182, 23.958], [7.342, 5.913, 19.735], [5.56, 0.491, 23.891], [0.228, 5.604, 19.741], [7.323, 0.524, 21.948], [2.066, 4.369, 22.427], [9.295, 2.534, 16.684], [4.147, 2.46, 19.117], [1.09, 6.852, 18.449], [8.626, 3.201, 18.508], [7.411, 9.775, 18.293], [9.06, 4.367, 22.429], [7.301, 5.778, 21.949], [2.569, 3.515, 18.62], [5.658, 8.531, 18.432], [7.415, 4.723, 18.156], [5.558, 4.372, 22.431], [2.067, 2.934, 23.955], [2.055, 4.716, 17.004], [2.065, 8.184, 23.957], [9.058, 9.699, 20.313], [9.348, 8.154, 16.408], [5.433, 10.136, 19.983], [7.319, 8.502, 22.146], [3.145, 2.97, 13.14], [5.56, 5.74, 23.909], [9.199, 6.985, 19.715], [3.803, 0.522, 21.943], [8.94, 4.521, 20.293], [5.566, 9.613, 22.428], [5.558, 2.932, 23.955], [2.169, 4.799, 20.232], [3.816, 8.498, 22.138], [9.23, 1.717, 19.824], [3.81, 1.782, 23.525], [2.695, 6.645, 17.308], [3.812, 3.246, 22.13], [3.979, 5.252, 18.232], [7.314, 7.031, 23.533], [0.318, 8.502, 22.136], [0.319, 5.779, 21.944], [7.308, 3.252, 22.136], [0.335, 0.436, 19.815], [0.318, 7.036, 23.527], [2.067, 9.62, 22.429], [3.819, 5.775, 21.947], [3.58, 0.692, 19.734], [1.204, 4.341, 14.574], [1.761, 1.846, 19.594], [7.31, 1.785, 23.527], [9.07, 8.182, 23.958], [5.626, 4.8, 20.358], [3.715, 7.782, 18.782], [2.906, 1.018, 16.153], [4.825, 7.949, 16.503], [1.856, 2.208, 16.916], [4.147, 2.099, 15.579], [2.227, 6.815, 15.383], [4.259, 3.282, 14.189], [5.805, 7.358, 20.111], [7.001, 2.027, 18.629], [4.117, 9.436, 11.641], [5.014, 9.182, 15.239], [0.182, 3.995, 18.465], [8.708, 0.288, 10.558], [6.065, 5.546, 16.505], [5.803, 3.119, 13.325], [7.994, 1.864, 8.698], [9.112, 6.767, 15.372], [2.066, 9.884, 20.334], [3.511, 10.014, 15.101], [10.45, 10.305, 16.003], [7.747, 1.075, 16.23]]}, "structure_after_r2SCAN": {"cell_angstrom": [10.5, 10.5, 29.0], "elements": "Si Si O O O Si O Si Si O O Si O O Si O O O O O O Si O O Si Si Si Si O O O Si O O O O Si O Si O O O O O Si O O O Si O O Si O Si O O Si O O O Si O Si O O O O O Si O Si O O O O Hf O Hf O Hf O O Hf O Hf Hf O O Hf O O O Hf O Hf O Hf O O O Hf O Hf O Hf Hf O Hf O O O O O O O O O O O O Hf O O O O Hf Hf O O Hf O O O Hf Hf Hf O Hf O O Hf O O O V O O O O V O O O V O O Ag O Ag V O O Ag Ag", "tags": "01101100010001111011011010111101100111011111110010010011101000001100010021211111222212222112121221111122111221211121212122121212122221222111221111111111111111111111", "positions_angstrom": [[5.265, 9.789, 6.097], [7.458, 5.813, 9.153], [2.336, 5.97, 12.899], [4.364, 3.748, 6.502], [8.57, 5.329, 10.25], [1.025, 0.504, 13.281], [2.082, 4.79, 7.153], [4.171, 7.804, 8.111], [0.012, 1.104, 6.824], [9.585, 5.466, 16.205], [4.382, 6.175, 7.83], [0.307, 8.926, 5.833], [2.952, 1.602, 7.307], [7.165, 7.418, 18.166], [8.341, 9.211, 10.889], [7.644, 1.665, 12.486], [5.628, 8.833, 13.555], [5.263, 8.869, 7.475], [9.429, 2.858, 10.68], [8.997, 8.733, 12.261], [6.665, 4.502, 8.623], [4.561, 6.35, 10.374], [1.784, 2.919, 9.036], [0.81, 10.486, 5.936], [10.42, 8.154, 12.789], [8.231, 9.89, 6.07], [1.644, 6.118, 11.456], [5.361, 8.53, 11.98], [0.699, 9.42, 13.439], [2.279, 0.684, 12.29], [0.596, 0.721, 8.322], [6.168, 2.254, 12.104], [10.223, 1.224, 12.605], [3.448, 6.298, 5.462], [4.139, 8.991, 5.171], [6.698, 9.082, 11.081], [3.537, 0.447, 11.336], [6.527, 2.949, 10.701], [2.056, 1.378, 8.64], [2.831, 6.152, 10.41], [9.004, 8.358, 9.677], [10.057, 7.082, 13.942], [6.261, 6.642, 9.793], [3.822, 4.961, 14.787], [9.876, 4.372, 10.201], [4.866, 1.35, 11.688], [1.498, 8.148, 5.042], [10.365, 4.466, 8.629], [9.018, 1.56, 11.573], [6.758, 9.815, 5.411], [2.825, 8.132, 7.252], [5.691, 3.627, 9.509], [8.307, 6.558, 7.922], [2.994, 7.885, 5.645], [4.227, 7.903, 9.653], [2.972, 0.664, 9.799], [2.278, 5.597, 14.438], [8.932, 0.849, 6.461], [0.765, 7.509, 11.579], [9.318, 9.075, 5.144], [3.603, 5.219, 6.722], [0.397, 2.699, 6.714], [4.455, 2.186, 7.109], [5.073, 0.924, 6.272], [4.651, 4.648, 10.179], [0.557, 4.932, 11.146], [5.297, 2.321, 8.508], [10.45, 8.149, 7.251], [1.056, 3.74, 7.822], [4.97, 6.971, 11.869], [9.045, 8.014, 8.081], [8.076, 9.159, 7.503], [1.978, 5.831, 23.92], [6.114, 10.981, 15.059], [8.973, 5.831, 23.916], [8.979, 8.601, 18.454], [10.441, 9.985, 18.176], [4.103, 6.195, 19.987], [1.294, 1.077, 14.792], [7.379, 0.701, 19.825], [8.966, 3.021, 23.976], [1.972, 0.58, 23.926], [0.224, 1.872, 23.554], [0.228, 0.619, 21.97], [0.305, 3.84, 16.273], [8.98, 9.71, 22.456], [8.978, 0.582, 23.927], [0.224, 3.345, 22.167], [3.725, 7.12, 23.552], [7.469, 6.658, 15.041], [3.27, 0.346, 17.61], [5.475, 8.27, 23.979], [7.263, 6.017, 19.775], [5.471, 0.58, 23.912], [0.123, 5.66, 19.779], [7.233, 0.613, 21.97], [1.976, 4.458, 22.448], [9.197, 2.637, 16.705], [4.054, 2.524, 19.14], [0.951, 6.928, 18.487], [8.538, 3.285, 18.536], [7.386, 9.904, 18.296], [8.971, 4.456, 22.45], [7.211, 5.867, 21.97], [2.471, 3.567, 18.621], [5.649, 8.667, 18.486], [7.358, 4.836, 18.204], [5.468, 4.46, 22.452], [1.978, 3.023, 23.976], [1.958, 4.762, 16.993], [1.975, 8.273, 23.978], [8.995, 9.776, 20.332], [9.275, 8.246, 16.444], [5.352, 10.23, 19.986], [7.23, 8.591, 22.167], [3.093, 2.934, 13.301], [5.471, 5.828, 23.93], [9.115, 7.063, 19.781], [3.713, 0.611, 21.964], [8.854, 4.588, 20.317], [5.476, 9.702, 22.449], [5.468, 3.021, 23.976], [2.067, 4.877, 20.254], [3.726, 8.587, 22.159], [9.16, 1.8, 19.829], [3.72, 1.871, 23.546], [2.521, 6.672, 17.34], [3.722, 3.335, 22.151], [3.838, 5.269, 18.266], [7.225, 7.12, 23.554], [0.228, 8.591, 22.157], [0.23, 5.868, 21.965], [7.218, 3.341, 22.157], [0.262, 0.513, 19.833], [0.228, 7.124, 23.548], [1.977, 9.709, 22.45], [3.73, 5.864, 21.968], [3.488, 0.779, 19.762], [1.14, 4.451, 14.594], [1.68, 1.926, 19.636], [7.221, 1.874, 23.548], [8.98, 8.271, 23.979], [5.532, 4.874, 20.367], [3.76, 7.793, 18.556], [2.793, 1.124, 16.168], [5.254, 8.78, 16.462], [1.681, 2.277, 16.955], [4.033, 2.29, 15.778], [2.224, 6.914, 15.396], [4.225, 3.332, 14.298], [5.698, 7.43, 20.167], [6.909, 2.145, 18.684], [4.11, 9.472, 11.56], [5.131, 9.683, 15.012], [0.096, 4.091, 18.454], [8.664, 0.292, 10.576], [6.076, 5.643, 16.539], [5.754, 3.172, 13.389], [6.145, -0.005, 9.265], [9.045, 6.867, 15.396], [1.981, 9.946, 20.351], [3.521, 10.33, 15.008], [10.252, 10.432, 16.0], [7.706, 1.446, 15.897]]}, "run_times": ["melt and quench of 2 cells with the learned potential PET-MAD, 64 runs (164 atoms): 2,254 to 5,257 s each on 4 vCPUs (AMD EPYC, Intel Xeon).", "r²SCAN relaxation, 126 runs (164 atoms): 85 to 1,202 s each on 16 vCPUs (AMD EPYC, Intel Xeon).", "HSE06 single point, 4 runs (164 atoms): 884 to 1,703 s each on 16 vCPUs (Intel Xeon)."]}